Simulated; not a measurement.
{"formula": "Ir2AgZn3", "space_group": "Cmmm", "property": "plasma frequency and Fermi velocity", "method": {"name": "r²SCAN", "program": "The DFT code and BoltzTraP2 26.3.1", "known_error": "In our tests on 28 metals, its plasma frequencies missed the measured ones by 13% in the median and were mostly too high, most of all in the magnets Fe and FeSn, at 1.7 and 2.6 times the measured."}, "notes": ["BoltzTraP2 interpolated the bands from 399 irreducible k-points. The sums over the Fermi surface are at 300 K, without spin–orbit coupling. The plasma frequency is Drude's, unscreened. All electrons are taken to have one mean free path λ, which isn't calculated. Correlations that make electrons heavier are left out."], "structure": {"cell": {"a": 4.255, "b": 12.868, "c": 3.075}, "sites": [["Ir", "4i", 0, 0.34, 0], ["Ag", "2a", 0, 0, 0], ["Zn", "2c", 0.5, 0, 0.5], ["Zn", "4j", 0, 0.1763, 0.5]], "relaxed_in": "r²SCAN", "starting_structure": "a calculated one from the Alexandria database"}, "values": {"plasma_frequency_eV": 4.89, "rms_fermi_velocity_1e5_m_per_s": 8.49, "resistivity_times_mean_free_path_1e-16_ohm_m2": 19.0, "lowest_plasma_frequency_eV": 4.41, "highest_plasma_frequency_eV": 5.4, "resistivity_times_mean_free_path_along_best_axis_1e-16_ohm_m2": 16.0, "resistivity_times_mean_free_path_along_worst_axis_1e-16_ohm_m2": 22.6}, "ground_state": {"method": "r²SCAN", "program": "dft", "energy_above_hull_meV_per_atom": 38, "magnetic_order": "none"}, "notes_on_the_results": {"notes": ["The plasma frequency is 5.40 eV along a, 4.81 along b and 4.41 along c, with a root mean square of 4.89. On their own k-mesh, these sums have 0.18 states per eV and atom at the Fermi level.", "The resistivity times λ is 16.0 × 10⁻¹⁶ Ω m² along a, 19.5 along b and 22.6 along c, with a harmonic mean of 19.0."]}, "run_times": {"this_property": ["r²SCAN single point with band energies, 2 runs (6 atoms, 486 k-points): 19 s (bands at 156 k-points) and 24 s (bands at 320 k-points) on 4 vCPUs (AMD EPYC).", "r²SCAN single point with band energies (6 atoms, 486 k-points, bands at 399 k-points): 10 s on 16 vCPUs (AMD EPYC).", "BoltzTraP2, band interpolation and Boltzmann transport, 2 runs (6 atoms, 4 bands): 8 s (156 irreducible k-points) and 9 s (399 irreducible k-points) on 4 vCPUs (AMD EPYC).", "Together these used 6.7 vCPU-minutes."]}}